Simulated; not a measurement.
{"property": "formation energy and charge levels of a defect in a 2D semiconductor or insulator", "host": "monolayer WSe₂ (2H)", "formula": "WSe2", "defect": "Sc on a site of W beside O on a site of Se", "symbol": "Sc_W–O_Se", "series": ["Atoms on a site of W, beside O on a site of Se, in monolayer WSe₂, with what is put in changing", "Monolayers with Sc on the site of a cation beside O on the site of an anion, with the host changing"], "method": "Plane-wave PAW DFT in our DFT code, on a free-standing monolayer that repeats only in its plane, with no symmetry and no vibrations. r²SCAN+rVV10 made 65 rough relaxations in a cell of 48 sites at one k-point, from different sites, remade bonds, random moves and net spins, and from the lowest neutral shapes among 120 relaxations in a learned potential. The search had no starts from the learned potential PET-MAD. In 3,051 other cases its starts gave a neutral form over 0.1 eV (4% of a typical gap) below the other first starts' in 1.0%, and such a form of another defect in 2.4%. That test covered only neutral states. r²SCAN+rVV10 relaxed the lowest few at each charge in the main cell of 108 sites at Γ, and HSE06, which has no dispersion here, relaxed the lowest few of those, and each charge's shape at the next. r²SCAN+rVV10 also tried HSE06's lowest. rev-vdW-DF2 relaxed only r²SCAN+rVV10's lowest, or failing that HSE06's. Each of these three functionals has its own lattice, which is held. Forces were brought under 0.025 eV/Å. The charges from −2 to +2 were tried. The screened hybrid is a single point on HSE06's structure. It is r²SCAN with a share of exact exchange that follows the sheet's calculated screening, from 6% at short range to 100% at long range. Spin–orbit coupling is only in the values that name it, which are single points with any moment along the normal. Each listed charge's lowest state in the main cell was tested by our DFT code's search for lower electronic states. A charged cell is corrected to a lone defect by our own form of the dielectric-slab correction (after Komsa and others, Phys. Rev. X 4, 031044), with r²SCAN+rVV10's static polarisabilities and the far atoms' potentials.", "lab_check_and_known_error": "This kind missed its lab check for levels, sites and ionisation energies, and passed it for the type of doping. The levels were measured by tunnelling in Mo and W dichalcogenides on substrates, while these sheets are free, and are themselves uncertain by 0.1 to 0.35 eV. With spin–orbit shifts added, HSE06's one-electron levels missed 21 measured depths by 0.30 eV on average (14% of the gap, against a mark of 10%), mostly by being shallower, and ordered 87% of clearly different pairs rightly. Its charge transition levels missed 12 by 0.29 eV (15%), the screened hybrid's by 0.27 (14%), and both ordered only 55% rightly. HSE06 had the measured type of doping in 24 of 26 cases, and the site, shape or spin in 10 of 14, some of them measured on thicker crystals, and two hosts' ionisation energies missed by 3% on average. Before doubtful measurements were set aside those were 25 of 29, 10 of 15 and, for three hosts, 6%. No formation energy was checked against a measurement. In r²SCAN+rVV10, and mostly in Mo and W dichalcogenides, a cell about twice as large moved formation energies and levels by 0.02 eV on average (under 1% of the mean energy or gap), though a shallow carrier's can move by 0.2. In that functional VASP repeated 49 formation energies to 0.02 eV on average (0.7% of their mean size), and 99 levels to under 0.01 eV (0.3% of the gap). In 59 cases from across this kind, a search with three times the starts found an HSE06 state that was over 0.1 eV lower (4% of a typical gap) at 10 of 195 charges, by up to 0.85 eV, though at none in a Mo or W dichalcogenide.", "definitions": "A defect counts as named while its guests stay near their sites and no other atom leaves its own by most of a bond. Other defects of the same atoms, such as swaps, weren't searched in full. Charge transition levels are thermodynamic, between the lowest shapes and spins found at each charge, and include the weakly screened energy of charging a sheet in vacuum. Of the band gaps, only the screened hybrid's and G₀W₀'s have that energy too, so a level just beyond another method's edge (a negative depth) can be inside a free sheet's gap. The screened hybrid's depths can be a few tenths of an eV too large, as its gap is mostly wider than G₀W₀'s and lacks spin–orbit coupling. A substrate or a dielectric would narrow the gap, and make donors and acceptors shallower. A carrier spreads over the cell if its mean weight on the outer half of the atoms is over 60% of that on all. A charge that is only such a carrier isn't counted, and a method that doesn't hold a charge has no value for its levels. A defect that is positive at mid-gap acts as a donor, and one that is negative as an acceptor, while a neutral one may still be a deep trap. There two charges are given where a level lies within 0.1 eV, and a neutral defect's spread carrier counts as given up. The screening length is 2π times the in-plane polarisability. One-electron levels are Kohn–Sham eigenvalues above that method's valence band, aligned by the far atoms with no charge correction. They're among the ten bands on either side of the last filled one, less those that spread over the cell. Without spin or spin–orbit coupling each holds two electrons. HSE06's solid reservoirs have r²SCAN+rVV10's cells, which are scaled to its own minimum unless they hold layers, chains or molecules. In a limit that is rich in one of the host's elements, the monolayer sets the other's, and no further compound is considered. A method in which the monolayer is unstable against its elements has no such limits. Heights count from the bent sheet, and nearest atoms are in Å from the defect's middle, with z along the normal. Moments are Hirshfeld's. A small v is a vacancy.", "notes": ["Sc_W–O_Se(+1) ended with other moments in r²SCAN+rVV10 with spin–orbit coupling than it started with.", "Sc_W–O_Se(-1) has opposed moments in HSE06, which favours them, so it may be a broken-symmetry stand-in for the true spin state. Its largest moment is 0.3 μB there, and 0.0 in r²SCAN+rVV10.", "In HSE06 the level to the charge +2 lies well inside the valence band, and isn't listed.", "The charge -3 wasn't tried, and may be stable too."], "host_values": {"lattice_constants_Å": {"HSE06": [3.287], "r²SCAN+rVV10": [3.299], "rev-vdW-DF2": [3.304]}, "bonds_in_HSE06_Å": {"W–Se": [2.52]}, "band_gap_eV": {"HSE06": 2.08, "screened hybrid": 2.58, "r²SCAN+rVV10": 1.7, "rev-vdW-DF2": 1.6, "r²SCAN+rVV10 with spin–orbit coupling": 1.41, "G₀W₀ from r²SCAN, on HSE06's structure": 2.35}, "valence_band_from_the_vacuum_eV": {"HSE06": -5.47, "screened hybrid": -5.77, "r²SCAN+rVV10": -5.34, "rev-vdW-DF2": -5.31, "r²SCAN+rVV10 with spin–orbit coupling": -5.09}, "static_screening_length_in_r²SCAN+rVV10_Å": 44.1, "formation_energy_eV_per_formula_unit": {"HSE06": -1.94, "r²SCAN+rVV10": -1.62, "rev-vdW-DF2": -1.48}}, "formation_energy_when_neutral_eV": {"from hcp Sc, O₂ gas, bcc W and solid Se (P3_121)": {"HSE06": -2.31, "r²SCAN+rVV10": -3.0, "rev-vdW-DF2": -2.85}, "on the two limits": "They are lower bounds, since a guest's own compounds with the host's elements may form first, which can raise them by several eV.", "W-rich, with Sc from hcp Sc and O from O₂ gas": {"HSE06": -3.29, "r²SCAN+rVV10": -3.82, "rev-vdW-DF2": -3.59}, "Se-rich, with Sc from hcp Sc and O from O₂ gas": {"HSE06": -4.26, "r²SCAN+rVV10": -4.63, "rev-vdW-DF2": -4.33}}, "energy_to_part_it_into_its_two_neutral_defects_eV": {"HSE06": 0.59, "r²SCAN+rVV10": 0.54, "rev-vdW-DF2": 0.6}, "charge_with_the_Fermi_level_at_mid_gap": {"HSE06": "-1", "screened hybrid": "-1", "r²SCAN+rVV10": "-1", "rev-vdW-DF2": "-1"}, "charges_stable_within_the_gap": {"HSE06": [0, -1, -2], "screened hybrid": [1, 0, -1, -2]}, "charge_transition_levels": [{"transition": "(+1/0)", "from_the_vacuum_eV": {"HSE06": -5.56, "screened hybrid": -5.57, "r²SCAN+rVV10": -5.5, "rev-vdW-DF2": -5.5, "r²SCAN+rVV10 with spin–orbit coupling": -5.31}, "above_the_valence_band_eV": {"HSE06": -0.08, "screened hybrid": 0.2, "r²SCAN+rVV10": -0.15, "rev-vdW-DF2": -0.19, "r²SCAN+rVV10 with spin–orbit coupling": -0.22}, "below_the_conduction_band_eV": {"HSE06": 2.16, "screened hybrid": 2.38, "r²SCAN+rVV10": 1.85, "rev-vdW-DF2": 1.79, "r²SCAN+rVV10 with spin–orbit coupling": 1.63}}, {"transition": "(0/-1)", "from_the_vacuum_eV": {"HSE06": -4.6, "screened hybrid": -4.64, "r²SCAN+rVV10": -4.68, "rev-vdW-DF2": -4.74, "r²SCAN+rVV10 with spin–orbit coupling": -4.58}, "above_the_valence_band_eV": {"HSE06": 0.87, "screened hybrid": 1.13, "r²SCAN+rVV10": 0.66, "rev-vdW-DF2": 0.57, "r²SCAN+rVV10 with spin–orbit coupling": 0.51}, "below_the_conduction_band_eV": {"HSE06": 1.21, "screened hybrid": 1.45, "r²SCAN+rVV10": 1.04, "rev-vdW-DF2": 1.03, "r²SCAN+rVV10 with spin–orbit coupling": 0.9}}, {"transition": "(-1/-2)", "from_the_vacuum_eV": {"HSE06": -3.63, "screened hybrid": -3.66, "r²SCAN+rVV10": -3.64, "rev-vdW-DF2": -3.65, "r²SCAN+rVV10 with spin–orbit coupling": -3.62}, "above_the_valence_band_eV": {"HSE06": 1.84, "screened hybrid": 2.11, "r²SCAN+rVV10": 1.7, "rev-vdW-DF2": 1.66, "r²SCAN+rVV10 with spin–orbit coupling": 1.47}, "below_the_conduction_band_eV": {"HSE06": 0.23, "screened hybrid": 0.47, "r²SCAN+rVV10": 0.0, "rev-vdW-DF2": -0.06, "r²SCAN+rVV10 with spin–orbit coupling": -0.06}}], "agreement_of_the_methods": "HSE06, r²SCAN+rVV10 and rev-vdW-DF2 agree on the sign of the formation energy from the elements, and span 0.69 eV, or 23% of the largest. HSE06, screened hybrid, r²SCAN+rVV10 and rev-vdW-DF2 agree on its charge at mid-gap. From the vacuum, the 4 functionals' (+1/0) levels span 0.07 eV, or 3% of HSE06's gap. From the vacuum, the 4 functionals' (0/-1) levels span 0.14 eV, or 7% of HSE06's gap. From the vacuum, the 4 functionals' (-1/-2) levels span 0.03 eV, or 1% of HSE06's gap.", "states": [{"charge": 1, "method": "HSE06", "net_spin_μB": 2, "structure": "One Sc lies 0.10 Å along the normal and 0.20 Å sideways from a site of W, with 1 O at 2.05 Å, 5 Se at 2.65 (×2), 2.69 (×2) and 2.72 Å and 6 W at 3.16 (×2), 3.38 (×2) and 3.56 (×2) Å. One O lies 0.74 Å inwards and 0.18 Å sideways from a site of Se, with 2 W at 2.04 Å and 1 Sc at 2.05 Å. The two sites are 2.52 Å apart. The Sc and the O are 2.04 Å apart.", "largest_moments_μB": ["W 0.32", "W 0.32", "W 0.29", "W 0.29", "Sc 0.16"], "Bader_charges_e": ["Sc +1.76", "O -1.22"], "one_electron_levels_in_the_gap_eV": {"HSE06": ["0.59: up, empty, 56% on W, 36% on Se, 6% on Sc", "1.70: up, empty, 75% on W, 23% on Se", "0.47: down, empty, 62% on W, 32% on Se, 6% on Sc", "0.65: down, empty, 62% on W, 28% on Se, 7% on Sc", "0.98: down, empty, 54% on W, 33% on Se, 9% on Sc"], "r²SCAN+rVV10 with spin–orbit coupling": ["0.13 (×2): empty", "0.32 (×2): empty"]}, "charge_correction_eV": 0.69, "nearest_atoms": ["Sc 0.00 -0.94 0.06", "O 0.00 0.94 0.85", "W -1.55 1.80 -0.15", "W 1.55 1.80 -0.15", "Se 1.72 -2.14 -1.63", "Se -1.72 -2.14 -1.63", "Se 1.74 -2.13 1.66", "Se -1.74 -2.13 1.66", "Se 0.00 0.88 -1.95", "Se 3.16 0.79 1.58", "Se -3.16 0.79 1.58", "Se -1.60 3.60 1.59", "Se 1.60 3.60 1.59", "W 3.37 -1.16 -0.01", "W -3.37 -1.16 -0.01", "W 1.76 -4.03 0.02", "W -1.76 -4.03 0.02", "W 0.00 4.57 -0.09"], "next_states_found": [{"higher_by_eV": {"HSE06": 0.09}, "net_spin_μB": 0, "structure": "One Sc lies 0.09 Å along the normal and 0.19 Å sideways from a site of W, with 1 O at 2.06 Å, 5 Se at 2.61, 2.66, 2.68 and 2.71 (×2) Å and 6 W at 3.10, 3.19, 3.28, 3.46, 3.50 and 3.58 Å. One O lies 0.74 Å inwards and 0.19 Å sideways from a site of Se, with 2 W at 1.99 and 2.06 Å and 1 Sc at 2.06 Å. The two sites are 2.52 Å apart. The Sc and the O are 2.06 Å apart."}]}, {"charge": 0, "method": "HSE06", "net_spin_μB": 1, "structure": "One Sc lies 0.06 Å along the normal and 0.18 Å sideways from a site of W, with 1 O at 2.07 Å, 5 Se at 2.64 (×2), 2.66 (×2) and 2.72 Å and 6 W at 3.17 (×2), 3.36 (×2) and 3.50 (×2) Å. One O lies 0.75 Å inwards and 0.18 Å sideways from a site of Se, with 2 W at 2.03 Å and 1 Sc at 2.07 Å. The two sites are 2.52 Å apart. The Sc and the O are 2.07 Å apart.", "largest_moments_μB": ["W 0.35", "W 0.35", "W -0.28", "W -0.28", "W 0.27", "W 0.27", "Sc 0.11"], "Bader_charges_e": ["Sc +1.75", "O -1.21"], "one_electron_levels_in_the_gap_eV": {"HSE06": ["0.08: up, filled, 64% on W, 29% on Se", "0.93: up, empty, 57% on W, 33% on Se, 7% on Sc", "1.86: up, empty, 74% on W, 25% on Se", "0.78: down, empty, 61% on W, 28% on Se, 8% on Sc", "1.01: down, empty, 54% on W, 33% on Se, 9% on Sc"], "r²SCAN+rVV10 with spin–orbit coupling": ["0.21: empty", "0.35: empty", "0.42: empty"]}, "nearest_atoms": ["Sc 0.00 -0.95 0.01", "O 0.00 0.95 0.84", "W -1.55 1.81 -0.15", "W 1.55 1.81 -0.15", "Se 1.72 -2.09 1.65", "Se -1.72 -2.09 1.65", "Se 1.72 -2.12 -1.66", "Se -1.72 -2.12 -1.66", "Se 0.00 0.92 -1.97", "Se 3.15 0.79 1.57", "Se -3.15 0.79 1.57", "Se -1.60 3.61 1.59", "Se 1.60 3.61 1.59", "W 1.70 -4.01 0.01", "W -1.70 -4.01 0.01", "W 3.36 -1.16 -0.03", "W -3.36 -1.16 -0.03", "W 0.00 4.59 -0.09"], "next_states_found": [{"higher_by_eV": {"HSE06": 0.09}, "net_spin_μB": 3, "structure": "One Sc lies 0.06 Å along the normal and 0.17 Å sideways from a site of W, with 1 O at 2.08 Å, 5 Se at 2.64 (×2), 2.66 (×2) and 2.70 Å and 6 W at 3.17 (×2), 3.37 (×2) and 3.51 (×2) Å. One O lies 0.73 Å inwards and 0.17 Å sideways from a site of Se, with 2 W at 2.03 Å and 1 Sc at 2.08 Å. The two sites are 2.52 Å apart. The Sc and the O are 2.08 Å apart."}]}, {"charge": -1, "method": "HSE06", "net_spin_μB": 0, "structure": "One Sc lies 0.17 Å sideways from a site of W, with 1 O at 2.08 Å, 5 Se at 2.63, 2.66 (×2), 2.67 and 2.69 Å and 6 W at 3.12, 3.16, 3.31, 3.39, 3.48 and 3.51 Å. One O lies 0.74 Å inwards and 0.16 Å sideways from a site of Se, with 2 W at 2.00 and 2.03 Å and 1 Sc at 2.08 Å. The two sites are 2.52 Å apart. The Sc and the O are 2.09 Å apart.", "largest_moments_μB": ["W 0.33", "W -0.28", "W -0.26", "W 0.19", "W 0.11", "W -0.08"], "Bader_charges_e": ["Sc +1.73", "O -1.21"], "one_electron_levels_in_the_gap_eV": {"HSE06": ["0.19: up, filled, 64% on W, 31% on Se", "0.30: up, filled, 61% on W, 31% on Se, 7% on Sc", "1.05: up, empty, 55% on W, 32% on Se, 9% on Sc", "0.20: down, filled, 63% on W, 30% on Se, 5% on Sc", "0.29: down, filled, 62% on W, 29% on Se, 7% on Sc", "1.09: down, empty, 55% on W, 35% on Se, 7% on Sc"], "r²SCAN+rVV10 with spin–orbit coupling": ["0.20 (×2): filled", "0.43 (×2): empty"]}, "charge_correction_eV": 0.77, "nearest_atoms": ["Sc -0.02 -0.95 -0.03", "O 0.02 0.95 0.84", "W 1.53 1.80 -0.15", "W -1.56 1.76 -0.15", "Se 1.72 -2.08 1.63", "Se -1.71 -2.08 1.64", "Se 1.73 -2.11 -1.67", "Se -1.72 -2.11 -1.69", "Se 0.00 0.91 -1.98", "Se 3.16 0.80 1.56", "Se -3.17 0.81 1.59", "Se -1.60 3.60 1.58", "Se 1.61 3.62 1.59", "W -3.33 -1.10 -0.04", "W -1.71 -3.99 -0.01", "W 1.72 -4.00 0.00", "W 3.36 -1.14 -0.03", "W 0.01 4.60 -0.08"], "next_states_found": [{"higher_by_eV": {"HSE06": 0.09}, "net_spin_μB": 2, "structure": "One Sc lies 0.17 Å sideways from a site of W, with 1 O at 2.08 Å, 5 Se at 2.62, 2.64, 2.67 (×2) and 2.68 Å and 6 W at 3.11, 3.16, 3.29, 3.40, 3.48 and 3.53 Å. One O lies 0.73 Å inwards and 0.16 Å sideways from a site of Se, with 2 W at 2.01 and 2.05 Å and 1 Sc at 2.08 Å. The two sites are 2.52 Å apart. The Sc and the O are 2.08 Å apart."}]}, {"charge": -2, "method": "HSE06", "net_spin_μB": 1, "structure": "One Sc lies 0.18 Å sideways from a site of W, with 1 O at 2.07 Å, 5 Se at 2.65 Å and 6 W at 3.11 (×2), 3.33 (×2) and 3.50 (×2) Å. One O lies 0.73 Å inwards and 0.14 Å sideways from a site of Se, with 2 W at 2.02 Å and 1 Sc at 2.07 Å. The two sites are 2.52 Å apart. The Sc and the O are 2.07 Å apart.", "largest_moments_μB": ["W 0.27", "W 0.26", "W 0.07", "W 0.07", "Sc 0.06", "Se 0.05", "Se 0.05"], "Bader_charges_e": ["Sc +1.72", "O -1.22"], "one_electron_levels_in_the_gap_eV": {"HSE06": ["0.31: up, filled, 61% on W, 34% on Se", "0.35: up, filled, 62% on W, 30% on Se, 6% on Sc", "0.64: up, filled, 53% on W, 34% on Se, 8% on Sc, 5% on O", "0.47: down, filled, 60% on W, 31% on Se, 7% on Sc", "0.53: down, filled, 60% on W, 30% on Se, 7% on Sc", "1.28: down, empty, 55% on W, 36% on Se, 7% on Sc"], "r²SCAN+rVV10 with spin–orbit coupling": ["0.14: filled", "0.27: filled", "0.38: filled", "0.44: filled", "0.71: empty"]}, "charge_correction_eV": 3.05, "nearest_atoms": ["Sc 0.00 -0.93 -0.05", "O 0.00 0.93 0.85", "W -1.55 1.76 -0.15", "W 1.55 1.76 -0.15", "Se 1.70 -2.07 1.63", "Se -1.70 -2.07 1.64", "Se 1.72 -2.11 -1.70", "Se -1.72 -2.11 -1.69", "Se 0.00 0.89 -1.98", "Se 3.17 0.81 1.58", "Se -3.17 0.81 1.58", "Se 1.60 3.60 1.58", "Se -1.60 3.60 1.59", "W 3.33 -1.10 -0.04", "W -3.33 -1.10 -0.04", "W 1.71 -3.98 -0.01", "W -1.71 -3.98 -0.01", "W 0.00 4.60 -0.08"]}], "run_times": ["r²SCAN+rVV10 single point in our DFT code (48 atoms): 18 s on 4 vCPUs (AMD EPYC).", "r²SCAN+rVV10 rough relaxations of the search, up to eight in turn, in our DFT code, 16 runs (48 atoms): 73 to 1,917 s each on 4 vCPUs (AMD EPYC 9755).", "relaxations with a learned potential, and not DFT (48 atoms): 2 s on one shared H100.", "r²SCAN+rVV10 single point in our DFT code, 7 runs (108 atoms): 47 to 249 s each on 16 vCPUs (AMD EPYC, AMD EPYC 9755, Intel Xeon 6975P-C).", "r²SCAN+rVV10 relaxation in our DFT code, 8 runs (108 atoms): 137 to 362 s each on 16 vCPUs (AMD EPYC 9755, Intel Xeon 6975P-C).", "HSE06 single point in our DFT code (108 atoms): 17 s on one H200.", "HSE06 relaxation in our DFT code, 10 runs (108 atoms): 17 to 39 s each on one H100.", "HSE06 search for a lower electronic state in our DFT code, 6 runs (108 atoms): 71 to 219 s each on one H100.", "r²SCAN+rVV10 search for a lower electronic state in our DFT code, 6 runs (108 atoms): 639 to 3,269 s each on 16 vCPUs (AMD EPYC 9755).", "screened hybrid single point in our DFT code (108 atoms): 36 s on one H200.", "screened hybrid single point with a search for a lower electronic state in our DFT code, 5 runs (108 atoms): 146 to 176 s each on one H100.", "rev-vdW-DF2 single point in our DFT code (108 atoms): 42 s on 16 vCPUs (AMD EPYC).", "rev-vdW-DF2 relaxation with a search for a lower electronic state in our DFT code, 5 runs (108 atoms): 103 to 654 s each on 16 vCPUs (AMD EPYC 9755, Intel Xeon 6975P-C).", "r²SCAN+rVV10 spin–orbit single point in our DFT code (108 atoms): 15 s on one H200.", "r²SCAN+rVV10 spin–orbit single point with a search for a lower electronic state in our DFT code, 5 runs (108 atoms): 31 to 103 s each on one H100."]}